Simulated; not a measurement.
{"formula": "Zr4AuC2As", "space_group": "P-6m2", "property": "relaxed structure and formation energy", "method": {"name": "r²SCAN", "program": "dft", "known_error": "On alloys and other crystals with few anions or none in our tests, it missed measured formation enthalpies by 0.05 eV per atom and volumes by 1.5% on average. Its competing phases and elements may have used any of our builds. Put on one zero, their energies agreed within 0.13 meV per atom in nine of ten, but about one magnetic run in fifty ended in another state."}, "notes": ["A learned potential took the relaxation's first steps, and DFT finished it. No distortion of lower symmetry was looked for, except any that an order of spins or orbitals brings, so the crystal may be unstable against one.", "The values with spin–orbit coupling rest on a further run, with no atom moved. All the others leave it out.", "The hull is built from a list of measured and predicted phases of these elements, in the same method. Most of those were relaxed by a learned potential and then loosely by DFT, which in a few left the potential's cell as it was.", "In our tests the cohesive energies of 22 transition metals missed by 0.4 eV per atom on average, and a compound carries its elements' errors in proportion.", "The states at the Fermi level are averaged over about 0.1 eV.", "A label such as Zr1 counts that element's sites, in the structure's order.", "Our list of phases has no other structure of this formula, so none was compared."], "values": {"formation_energy_eV_per_atom": -0.948, "energy_above_hull_meV_per_atom": 69, "cohesive_energy_eV_per_atom": 6.48, "band_gap_eV": 0.0, "states_at_fermi_level_per_eV_per_atom": 0.46, "unenhanced_sommerfeld_coefficient_mJ_per_K2_per_mol_of_atoms": 1.07, "density_g_per_cm3": 8.19, "volume_Å3_per_atom": 16.75, "magnetic_order": "none", "formation_energy_with_spin_orbit_eV_per_atom": -0.955, "band_gap_with_spin_orbit_eV": 0.0, "states_at_fermi_level_with_spin_orbit_per_eV_per_atom": 0.45, "dimensions_of_bonding": 3, "is_polar": false, "nearest_neighbours_Å": {"Zr–C": 2.35, "Zr–As": 2.74, "Zr–Au": 2.92}, "neighbours": {"Zr1": "3 C at 2.35 Å, 3 As at 2.74 Å and 10 Zr (3 at 3.22, 6 at 3.43 and 1 at 3.79 Å) [ZrC₃As₃ octahedron, angles 77 to 94°]", "Zr2": "3 C at 2.35 Å, 3 Au at 2.92 Å and 9 Zr (3 at 3.22 and 6 at 3.43 Å)", "Au": "6 Zr at 2.92 Å and 6 Au at 3.43 Å [distorted anticuboctahedron]", "C": "6 Zr at 2.35 Å", "As": "6 Zr at 2.74 Å"}, "lowest_mixture_of_other_formulas": [{"formula": "Zr6C4As", "space_group": "Cmcm", "share_of_atoms": 0.688, "formation_energy_eV_per_atom": -1.064, "structure_is_by_analogy": true}, {"formula": "ZrAu2", "space_group": "I4/mmm", "share_of_atoms": 0.188, "formation_energy_eV_per_atom": -0.637, "structure_is_from": "the Materials Project"}, {"formula": "ZrAs", "space_group": "P6_3/mmc", "share_of_atoms": 0.125, "formation_energy_eV_per_atom": -1.332, "structure_is_from": "the Materials Project"}], "energy_above_that_mixture_meV_per_atom": 69}, "structure": {"cell": {"a": 3.426, "c": 13.183}, "sites": [["Zr", "2g", 0, 0, 0.3563], ["Zr", "2h", "1/3", "2/3", 0.1632], ["Au", "1a", 0, 0, 0], ["C", "2i", "2/3", "1/3", 0.2601], ["As", "1d", "1/3", "2/3", 0.5]], "relaxed_in": "r²SCAN", "before_relaxation": {"source": "a calculated one from the Open Quantum Materials Database", "space_group": "P-6m2", "cell": {"a": 3.411, "c": 13.427}, "sites": [["Zr", "2g", 0, 0, 0.355], ["Zr", "2h", "1/3", "2/3", 0.1652], ["Au", "1a", 0, 0, 0], ["C", "2i", "2/3", "1/3", 0.2598], ["As", "1d", "1/3", "2/3", 0.5]]}}, "notes_on_the_results": {"notes": ["Through its 3 C and 3 As, Zr1 shares a face with 1 Zr, edges with 9 Zr, and corners with 9 Zr (Zr–C/As–Zr 138 to 180°). Through its 3 C, Zr2 shares edges with 3 Zr, and corners with 9 Zr (Zr–C–Zr 93 to 180°). That count leaves out Au.", "The formation energy is relative to ω-Zr (lower in r²SCAN than its usual form), fcc Au, graphite and black As (not its usual form).", "No lower state came from starting with parallel or opposed spins."]}, "run_times": {"relaxation_and_ground_state": ["The learned potential PET-MAD, first guess at the structure, which DFT may not use (8 atoms): 13 s on 4 vCPUs (AMD EPYC).", "r²SCAN single point, 9 runs: from 8 s (8 atoms, 300 k-points, light settings) to 42 s (16 atoms, 200 k-points, spin-polarised, light settings) on 4 vCPUs (AMD EPYC), summing to 2.9 min.", "r²SCAN single point, 2 runs (16 atoms, 200 k-points, spin-polarised, light settings): 17 to 19 s each on 16 vCPUs (AMD EPYC).", "r²SCAN relaxation (8 atoms, 363 k-points, 5 steps): 17 s on 4 vCPUs (AMD EPYC).", "r²SCAN relaxation (8 atoms, 900 k-points, 5 steps): 11 s on 16 vCPUs (AMD EPYC).", "r²SCAN single point with band energies (8 atoms, 432 k-points, bands at 144 k-points): 29 s on 4 vCPUs (AMD EPYC).", "r²SCAN single point with density of states (8 atoms, 243 k-points, 1,944-point k-mesh for the density of states): 21 s on 4 vCPUs (AMD EPYC).", "r²SCAN+SOC single point with density of states (8 atoms, 243 k-points, 1,944-point k-mesh for the density of states): 49 s on 16 vCPUs (AMD EPYC).", "Together these used 42 vCPU-minutes."]}}